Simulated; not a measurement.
{"formula": "Mg3ZnO4", "space_group": "Pmmm", "property": "lattice thermal conductivity", "of": {"temperature_K": 300}, "method": {"name": "the phonons' Boltzmann equation with three-phonon, four-phonon and isotope scattering, and wave-like tunnelling between branches, on forces from r²SCAN", "program": "The DFT code, phono3py 4.13 and FourPhonon 1.3, with our own scripts for the force constants", "known_error": "In our test of r²SCAN near 300 K on 44 crystals that are bonded in three dimensions, it lay typically 13% above single crystals' measured values and 50% above polycrystals', and one in ten was off by a factor of 2."}, "notes": ["Mg and Zn are ordered here on sites with like surroundings, over which a real sample may mix them at random. The conductivity is the ordered model's. Scattering by disorder is left out, so the disordered alloy's may be several times lower, above all where it mixes unlike masses.", "The conductivity is a mean over directions, for the perfect lattice as it is at 0 K, whether or not that survives to this temperature.", "The force constants were fitted to the forces in 140 randomly displaced supercells, with Born charges found by perturbation theory with r²SCAN.", "The strongest bonds set the cubic forces' share, which says little of a loosely held atom.", "The carriers' medians are weighted by the heat that each mode carries, and that of the free path needn't be the product of the other two. These medians follow whichever modes still carry the heat, so more scattering can raise them.", "Branches are counted from the lowest at each wavevector.", "The phonons' mesh has 1,155 wavevectors, and a listed mode's share of the heat is that of all its equivalent wavevectors together. The modes nearest Γ also stand for the longer waves that the mesh misses, so their shares, and those of the lowest frequencies, depend on the mesh.", "Tunnelling between branches is in the conductivity, and is left out of the shares of the heat and of the medians.", "The grains' walls are taken to scatter every phonon. The values by axis within one grain have the bulk crystal's tunnelling.", "An element's sites are numbered in the order in which the structure lists them.", "Wavevectors q are in the reciprocal axes of the conventional cell.", "The remaining notes are on the crystal's structure and ground state.", "The gap in r²SCAN is typically 20 to 30% too narrow, by our tests."], "structure": {"cell": {"a": 2.988, "b": 4.219, "c": 5.968}, "sites": [["Mg", "1a", 0, 0, 0], ["Mg", "2t", 0.5, 0.5, 0.2501], ["Zn", "1c", 0, 0, 0.5], ["O", "1e", 0, 0.5, 0], ["O", "1g", 0, 0.5, 0.5], ["O", "2s", 0.5, 0, 0.2447]], "relaxed_in": "r²SCAN", "starting_structure": "a calculated one from the Alexandria database"}, "values": {"conductivity_W_per_m_K": 19, "conductivity_by_axis_W_per_m_K": {"a": 22, "b": 18, "c": 17}, "isotopically_pure_conductivity_W_per_m_K": 20, "conductivity_in_100_nm_grains_W_per_m_K": 9.7, "conductivity_by_axis_within_one_100_nm_grain_W_per_m_K": {"a": 13, "b": 8.6, "c": 7.8}, "frequency_below_which_heat_is_carried_in_100_nm_grains_cm-1": {"50%": 221, "90%": 420}, "percent_of_heat_by_the_lowest_three_branches_in_100_nm_grains": 44, "lattice_thermal_diffusivity_mm2_per_s": 5.7, "isochoric_heat_capacity_MJ_per_m3_K": 3.38, "heat_carriers": {"median_free_path_nm": 110, "median_speed_km_per_s": 5.1, "median_lifetime_ps": 15, "percent_of_heat_capacity_that_carries_half_the_heat": 0.23}, "frequency_below_which_heat_is_carried_cm-1": {"50%": 82, "90%": 357}, "percent_of_heat_by_frequency_cm-1": {"0 to 50": 28, "50 to 100": 32, "100 to 150": 10, "150 to 200": 3, "200 to 250": 5, "250 to 300": 7, "300 to 350": 6, "350 to 400": 4, "400 to 450": 3, "over 450": 3}, "percent_of_heat_by_branch": {"1": 18, "2": 41, "3": 13, "4": 4, "5": 3, "6": 2, "7 to 24": 20}, "modes_that_carry_the_most_heat": [{"branch": 2, "at": "q = (0, 0, 1/7)", "equivalent_wavevectors": 2, "frequency_cm-1": 44, "speed_km_per_s": 5.5, "lifetime_ps": 260, "percent_of_heat": 7.8}, {"branch": 1, "at": "q = (0, 1/11, 0)", "equivalent_wavevectors": 2, "frequency_cm-1": 40, "speed_km_per_s": 5.4, "lifetime_ps": 300, "percent_of_heat": 7.8}, {"branch": 2, "at": "q = (1/15, 0, 0)", "equivalent_wavevectors": 2, "frequency_cm-1": 41, "speed_km_per_s": 5.5, "lifetime_ps": 230, "percent_of_heat": 6.4}, {"branch": 2, "at": "q = (0, 1/11, 0)", "equivalent_wavevectors": 2, "frequency_cm-1": 40, "speed_km_per_s": 5.3, "lifetime_ps": 210, "percent_of_heat": 5.2}, {"branch": 2, "at": "q = (1/15, 0, 1/7)", "equivalent_wavevectors": 4, "frequency_cm-1": 59, "speed_km_per_s": 5.2, "lifetime_ps": 110, "percent_of_heat": 4.7}, {"branch": 2, "at": "q = (1/15, 1/11, 1/7)", "equivalent_wavevectors": 8, "frequency_cm-1": 71, "speed_km_per_s": 5.1, "lifetime_ps": 48, "percent_of_heat": 3.6}, {"branch": 1, "at": "q = (1/15, 0, 1/7)", "equivalent_wavevectors": 4, "frequency_cm-1": 59, "speed_km_per_s": 5.1, "lifetime_ps": 81, "percent_of_heat": 3.5}, {"branch": 3, "at": "q = (0, 1/11, 1/7)", "equivalent_wavevectors": 4, "frequency_cm-1": 94, "speed_km_per_s": 8.3, "lifetime_ps": 20, "percent_of_heat": 2.3}], "heat_capacity_weighted_anharmonic_linewidth_percent_of_frequency": 1.5, "cubic_forces_at_classical_thermal_displacements_percent_of_harmonic": 13, "four_phonon_percent_of_heat_carrying_phonons_scattering": 9, "tunnelling_percent_of_conductivity": 3}, "ground_state": {"method": "r²SCAN", "program": "dft", "energy_above_hull_meV_per_atom": 23, "magnetic_order": "none"}, "notes_on_the_results": {"notes": ["The conductivity would be 10% higher without four-phonon scattering, and 1% lower in the relaxation-time approximation.", "Our own correction for the longest sound waves, which phono3py's mesh samples poorly, gives 19% of the conductivity.", "Tunnelling isn't calculated again for the mean values without four-phonon scattering, with one isotope of each element and in grains, but is held at 0.61 W/(m K).", "By the fitted force constants, the lowest optical mode at Γ is 152 cm⁻¹, moving the atoms mostly along a, with 67% of its kinetic energy on Zn, 20% on Mg (11% on Mg2) and 13% on O; and the lowest mode of the waves that double the cell, at q = (0, 0, 1/2), is 103 cm⁻¹, moving the atoms mostly along a, with 84% of its kinetic energy on Zn.", "A separate calculation of its harmonic spectrum, by frozen waves, found no imaginary mode at its own wavevectors."]}, "run_times": {"this_property": ["Drawing of randomly displaced supercells: 1 s on 4 vCPUs (AMD EPYC).", "r²SCAN single point, 142 runs: from 5 s (32 atoms, 6 k-points) to 18 s (40 atoms, 12 k-points) on 4 vCPUs (AMD EPYC), summing to 26 min.", "r²SCAN single point, 2 runs (40 atoms, 24 k-points): 10 to 11 s each on 16 vCPUs (AMD EPYC).", "r²SCAN DFPT permittivity and Born charges with their ground state (8 atoms, 120 k-points, further k-points of its own for the field's response): 16 s on 4 vCPUs (AMD EPYC).", "phono3py and FourPhonon, phonon Boltzmann transport with three-phonon scattering and randomly sampled four-phonon processes, after a fit of force constants to given forces (8 atoms, 1,155 three-phonon q-points): 3.3 min on 16 vCPUs (Intel Xeon).", "Together these used 2.7 vCPU-hours."]}}